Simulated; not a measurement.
{"subject": "Segregation of Ge to the coincidence interface of Cu(111) with N-terminated WC-type TaN(0001)", "series": ["Guests at the coincidence interface of Cu(111) with N-terminated WC-type TaN(0001), in which the guest changes", "Ge at the interfaces of Cu (fcc), in which the other material or the faces that meet changes"], "method": "Plane-wave PAW r²SCAN, at a cutoff of 510 eV, with no spin–orbit coupling, zero-point energy or entropy. The periodic cell has 147 sites and one guest for every 0.66 nm² of the interface, 8.8 Å from its images. Its size is fixed, and its second interface, whose atoms are held, is 14.0 Å away across the Cu. The learned potential PET-MAD proposed forms at the interface from 19 starts. r²SCAN relaxed 4 of those forms, mostly the likeliest to be lowest. The perfect crystal, in a cell of 108 sites, was searched likewise. The starts had the guest both on sites and in holes, and an atom that it replaces goes to the perfect crystal. A guest beside a vacancy wasn't tried, and a large one may lie lower there. Nor was it tried on the sites of the TaN or inside that, where it may lie lower. Relaxations ran to 0.015 eV/Å, looser than the program's default, on 6 k-points with a Gaussian smearing of 0.25 eV. Each energy is a single point on 35 k-points, at a smearing of 0.15 eV, with a search for lower electronic states, extrapolated to no smearing. In those the program solves a few k-points and interpolates to the rest, which isn't its default, and the search's trials take a coarser mesh. The other cells' meshes are about as dense. The other methods are such single points on r²SCAN's lowest structures, scaled to their own volume of Cu: PBEsol (480 eV, lengths × 0.9964) and RPBE (480 eV, lengths × 1.0269). Neighbours are an element's atoms up to 1.25 times as far as its nearest. A segregation energy is a form's energy less that of the guest's lowest form in the perfect crystal, so a negative one means that the interface binds it. Whether the guest would dissolve or precipitate isn't tested.", "known_errors": "In our tests on 6 cases at interfaces, twice the area moved the lowest segregation energy by 0.04 eV on average (8% of the mean size, and at most 0.11 eV), and the change in the work of separation by 0.07 eV on average (8% of the mean size, and at most 0.18 eV). Harder searches on other potentials found a form over 0.05 eV lower, in the bulk or at the interface, in none of 20 random cases, and on the faces in 4 of 20. None of those tests had a compound wire or SiO2. ", "lab_check": "Too few measurements could be compared to pass or fail our segregation energies at interfaces. Against the only one, a loosely measured enthalpy at Al's interface with Al₂O₃, r²SCAN bound the guest too weakly, by 57% of the measured size.", "clean_interface": {"method": "r²SCAN", "surface_cells_of_wire_and_partner": [4, 3], "angle_between_their_shortest_lattice_vectors_deg": 30.0, "wire_strain_percent": 0, "partner_principal_strains_percent": [-0.6, -0.6], "wire_thickness_A": 14.0, "partner_thickness_A": 9.9, "wire_atoms_in_a_full_layer": 12, "wire_atoms_added_at_the_interface": 0, "wires_outer_layers": [{"atoms": 12, "spacing_from_the_partners_first_layer_A": 1.65}], "pairs_across_the_interface": {"Cu-N": {"shortest_A": 1.88, "within_2.44_A": {"pairs_per_nm2": 31.6, "mean_A": 2.1}}, "Cu-Ta": {"shortest_A": 2.92, "within_3.62_A": {"pairs_per_nm2": 40.6, "mean_A": 3.34}}}, "work_of_parting_one_layer_within_the_wire_J_m2": 3.32, "found_by": "learned potentials' searches over translations and the number of the wire's atoms, with the lowest forms relaxed in r²SCAN. The orientation and termination were chosen, and the interface was kept sharp."}, "in_the_perfect_crystal": [{"form": "in place of Cu", "r²SCAN": {"site_without_the_guest": {"neighbours": "12 Cu at a mean 2.53 Å", "Voronoi_volume_A3": 11.4}, "guest_to_neighbours_A": {"Cu": [2.55, 2.55, 2.55, 2.55, 2.55, 2.55, 2.55, 2.55, 2.55, 2.55, 2.55, 2.55]}, "guest_Voronoi_volume_A3": 11.8, "largest_move_of_the_host_A": 0.03, "guest_Bader_charge_e": -0.04}}], "at_the_interface": [{"form": "in place of Cu, 1.0 Å from the plane (the tightest site)", "such_places_per_nm2": 4.52, "r²SCAN": {"site_without_the_guest": {"neighbours": "1 N at a mean 1.88 Å and 9 Cu at a mean 2.50 Å", "Voronoi_volume_A3": 10.5}, "guest_to_neighbours_A": {"N": [1.87], "Cu": [2.44, 2.44, 2.44, 2.5, 2.5, 2.5, 2.61, 2.61, 2.61]}, "guest_Voronoi_volume_A3": 10.7, "largest_move_of_the_host_A": 0.04, "guest_Bader_charge_e": 0.45, "segregation_energy_eV": -0.02}}, {"form": "in place of Cu, 2.9 Å from the plane", "such_places_per_nm2": 13.55, "r²SCAN": {"site_without_the_guest": {"neighbours": "12 Cu at a mean 2.53 Å", "Voronoi_volume_A3": 11.4}, "guest_to_neighbours_A": {"Cu": [2.42, 2.52, 2.52, 2.53, 2.53, 2.54, 2.55, 2.57, 2.58, 2.58, 2.6, 2.63]}, "guest_Voronoi_volume_A3": 11.7, "largest_move_of_the_host_A": 0.04, "guest_Bader_charge_e": -0.02, "segregation_energy_eV": 0.04}}, {"form": "in place of Cu, 2.8 Å from the plane (the roomiest site)", "such_places_per_nm2": 4.52, "r²SCAN": {"site_without_the_guest": {"neighbours": "12 Cu at a mean 2.54 Å", "Voronoi_volume_A3": 11.5}, "guest_to_neighbours_A": {"Cu": [2.53, 2.53, 2.53, 2.54, 2.54, 2.54, 2.56, 2.56, 2.57, 2.6, 2.6, 2.6]}, "guest_Voronoi_volume_A3": 11.8, "largest_move_of_the_host_A": 0.03, "guest_Bader_charge_e": -0.03, "segregation_energy_eV": 0.11}}, {"form": "in place of Cu, 0.8 Å from the plane", "such_places_per_nm2": 13.55, "r²SCAN": {"site_without_the_guest": {"neighbours": "2 N at a mean 2.13 Å, 9 Cu at a mean 2.54 Å and 3 Ta at a mean 3.39 Å", "Voronoi_volume_A3": 10.9}, "guest_to_neighbours_A": {"N": [2.08, 2.08], "Cu": [2.44, 2.54, 2.59, 2.59, 2.6, 2.6, 2.6, 2.61, 2.65]}, "guest_Voronoi_volume_A3": 10.9, "largest_move_of_the_host_A": 0.1, "guest_Bader_charge_e": 0.72, "segregation_energy_eV": 0.58}}], "lowest_form": {"segregation_energy_eV": {"r²SCAN": -0.02, "PBEsol": -0.05, "RPBE": -0.06}, "agreement": "In RPBE the interface binds the guest. In r²SCAN and PBEsol the value is within 0.05 eV of zero. They span 0.04 eV, or 67% of the largest."}, "cohesion": {"method": "The cell is parted between its two materials by 13 Å of vacuum, with a dipole correction, and relaxed. The change in the work of separation is the guest's energy on the faces less that in its lowest form at the interface (Rice and Wang's measure), so a positive one strengthens it and a negative one embrittles it. This is ideal brittle parting, with no plasticity, and it matters only as far as the guest gathers there. r²SCAN relaxed 3 of the potential's forms on the faces. The two materials stay joined at the cell's second interface.", "lab_check": "This sort missed its lab check, of the sign of a guest's effect on adhesion. With the guest in the lowest form that counted on either face, r²SCAN (in some cases r²SCAN+rVV10) had the right sign in 12 of 13 cases where it lowers a measured adhesion, and in 6 of 11 where it raises one (3 of 11 before we found values on oxides' faces unsound, and stopped counting them). With the guest kept on the wire's face those were 9 of 13 and 9 of 11. Most of the measurements are loose, and a bare face can be far more reactive than a real one.", "doubts": ["Some of these results are doubtful; see the notes after them."], "with_the_guest_on_the_face_of_the_wire": {"form": "in place of Cu, 0.2 Å beyond the outermost plane of the face of Cu", "r²SCAN": {"site_without_the_guest": {"neighbours": "9 Cu at a mean 2.52 Å"}, "guest_to_neighbours_A": {"Cu": [2.54, 2.54, 2.54, 2.54, 2.54, 2.54, 2.68, 2.69, 2.69]}, "largest_move_of_the_host_A": 0.03, "guest_Bader_charge_e": -0.1, "change_in_work_function_eV": -0.03, "segregation_energy_eV": -0.82}, "change_in_work_of_separation_eV_per_guest": {"r²SCAN": -0.8, "PBEsol": -0.71, "RPBE": -0.56}, "at_this_coverage": {"r²SCAN": {"J_m2": -0.19, "percent_of_the_clean_work": -8.1}}, "agreement": "The methods agree on the sign. In r²SCAN, PBEsol and RPBE it lowers the work of this parting, which isn't the easiest. They span 0.24 eV, or 30% of the largest."}, "with_the_guest_on_the_face_of_the_other_material": {"form": "added, 1.4 Å beyond the outermost plane of the face of TaN", "r²SCAN": {"guest_to_neighbours_A": {"N": [2.05, 2.05, 2.05], "Ta": [2.65]}, "largest_move_of_the_host_A": 0.2, "guest_Bader_charge_e": 1.23, "change_in_work_function_eV": -0.82, "segregation_energy_eV": -1.17}, "change_in_work_of_separation_eV_per_guest": {"r²SCAN": -1.15, "PBEsol": -1.12, "RPBE": -0.76}, "at_this_coverage": {"r²SCAN": {"J_m2": -0.28, "percent_of_the_clean_work": -11.7}}, "agreement": "The methods agree on the sign. In r²SCAN, PBEsol and RPBE it lowers the work of separation of the interface. They span 0.39 eV, or 34% of the largest."}, "notes_on_the_results": {"doubts": ["So its faces are metastable, and the value of a guest that disturbs them is unsure by up to about 1.1 eV."]}}, "structure": {"about": "The lowest form at the interface, relaxed in r²SCAN, in Å, from the guest outwards. The interface is normal to z.", "cell": [[7.585, 4.379, 0.0], [-7.585, 4.379, 0.0], [0.0, 0.0, 23.935]], "atoms": "Ge 0.00 0.00 0.00; N 0.00 0.00 1.87; Cu -1.31 0.74 -1.92; Cu 0.02 -1.51 -1.92; Cu 1.30 0.77 -1.92; Cu -1.24 2.16 0.20; Cu 2.49 -0.01 0.19; Cu -1.25 -2.15 0.19; Cu 1.30 2.25 0.20; Cu 1.30 -2.25 0.20; Cu -2.60 0.00 0.20; N 2.52 -1.46 1.78; N 2.52 1.46 1.77; N 0.00 2.92 1.78; N 0.00 -2.92 1.77; N -2.53 -1.46 1.78; N -2.53 1.46 1.77; Cu -2.54 -1.47 -1.87; Cu 2.55 -1.47 -1.87; Cu 0.00 2.94 -1.87; Ta 1.70 0.00 3.05; Ta -0.85 1.47 3.05; Ta -0.85 -1.47 3.05; Cu -1.26 -0.73 -3.95; Cu 0.00 1.46 -3.96; Cu 1.27 -0.73 -3.96; Cu -1.26 -3.64 -1.92; Cu -2.52 2.91 -1.92; Cu 3.78 0.72 -1.92; Cu -3.80 0.76 -1.93; Cu 3.82 2.14 0.21; Cu 3.82 -2.15 0.21; N 0.00 0.00 4.52; Ta 1.68 2.91 3.03; Ta 1.68 -2.91 3.03; Ta -3.37 0.00 3.03; Cu 2.53 1.46 -3.99; Cu 0.00 -2.92 -3.99; Cu -2.53 1.46 -3.99; Cu 5.06 0.00 0.01; Cu -5.06 0.00 0.00; N 2.53 1.46 4.52; N 2.53 -1.46 4.52; N 0.00 2.92 4.52; N 0.00 -2.92 4.52; N -2.53 1.46 4.52; N -2.53 -1.46 4.52; Ta 4.21 -1.46 3.03; Ta 4.21 1.46 3.03; N 5.05 0.00 1.89; N -5.06 0.00 1.88; Cu 1.26 3.64 -3.97; Cu 2.52 -2.91 -3.97; Cu -3.78 -0.73 -3.97; Cu 3.79 -0.73 -3.97; Cu -1.26 3.65 -3.98; Cu -2.53 -2.92 -3.97; Cu -5.03 -1.47 -1.93; Cu 0.00 0.00 -6.04; Ta 1.68 0.00 5.94; Ta -0.85 1.46 5.94; Ta -0.85 -1.46 5.94; Cu 2.52 0.00 -6.03; Cu -1.27 -2.19 -6.03; Cu -1.26 2.19 -6.03; Cu 1.26 2.19 -6.03; Cu 1.26 -2.19 -6.03; Cu -2.52 0.00 -6.03; Cu -6.34 0.71 -1.93; N -5.06 0.00 4.52; N 5.05 0.00 4.53; Ta 1.68 2.92 5.94; Ta 1.68 -2.92 5.94; Ta -3.38 0.00 5.94; N 0.00 0.00 7.36; Ta 6.74 0.00 3.03; Ta 4.21 1.46 5.94; Ta 4.21 -1.46 5.94; Cu 3.79 2.19 -6.04; Cu 0.00 -4.38 -6.03; Cu -3.79 2.19 -6.03; Cu 7.53 0.00 0.21; Cu -5.06 0.00 -6.04; Cu 5.06 0.00 -6.04; N 2.52 1.46 7.36; N 2.52 -1.46 7.36; N 0.00 -2.92 7.36; N 0.00 2.92 7.36; N -2.53 1.46 7.36; N -2.53 -1.46 7.36; Cu -1.27 0.73 -8.10; Cu 1.27 0.73 -8.10; Cu -0.01 -1.47 -8.10; Cu 2.52 -1.46 -8.08; Cu -0.01 2.92 -8.08; Cu -2.53 -1.46 -8.08; N 5.05 0.00 7.36; N -5.06 0.00 7.36; Cu 2.52 2.91 -8.10; Cu 3.78 0.73 -8.10; Cu 1.26 -3.65 -8.10; Cu -2.54 2.91 -8.10; Cu -3.79 0.73 -8.10; Cu -1.26 -3.65 -8.10; Ta 6.74 0.00 5.94; Ta 1.69 0.00 8.85; Ta -0.85 1.46 8.85; Ta -0.85 -1.46 8.85; Ta 1.68 2.91 8.85; Ta 1.68 -2.92 8.85; Ta -3.37 0.00 8.85; Ta 4.21 -1.46 8.85; Ta 4.21 1.46 8.85; N 0.00 0.00 10.00; Cu 1.27 -0.75 -10.14; Cu 0.01 1.47 -10.14; Cu -1.29 -0.73 -10.14; N 2.52 1.46 10.11; N 0.00 -2.92 10.11; N -2.53 1.46 10.11; N 2.52 -1.46 10.12; N 0.00 2.92 10.12; N -2.53 -1.46 10.12; Cu 2.52 1.46 -10.21; Cu -2.53 1.46 -10.21; Cu 0.00 -2.92 -10.21; Cu 3.77 -0.73 -10.14; Cu -1.26 3.63 -10.14; Cu -2.52 -2.91 -10.14; Cu 1.24 3.65 -10.14; Cu 2.54 -2.91 -10.14; Cu -3.79 -0.75 -10.14; Ta 6.74 0.00 8.85; N 5.05 0.00 10.00; N -5.06 0.00 10.00; Cu 0.00 0.00 11.87; Cu 2.47 0.00 11.67; Cu -1.24 2.14 11.67; Cu -1.24 -2.14 11.67; Cu 1.29 2.23 11.67; Cu 1.29 -2.24 11.67; Cu -2.59 0.00 11.67; Cu 3.81 2.14 11.67; Cu 3.82 -2.14 11.67; Cu 5.05 0.00 11.87; Cu -5.06 0.00 11.87; Cu 7.53 0.00 11.67"}, "run_times": ["relaxations with the learned potential PET-MAD, which propose the guest's sites, 3 runs (108 to 147 atoms): 174 to 386 s each on 16 vCPUs (AMD EPYC).", "r²SCAN relaxation, 10 runs (108 to 147 atoms): 93 to 1,568 s each on 8 vCPUs (AMD EPYC, AMD EPYC 9755, Intel Xeon).", "r²SCAN single point, with a search for lower electronic states, in the DFT code, 2 runs (108 to 147 atoms): 36 to 69 s each on one H200.", "r²SCAN single point, with a search for lower electronic states, in the DFT code, 6 runs (108 to 147 atoms): 731 to 3,231 s each on 16 vCPUs (AMD EPYC 9755, Intel Xeon).", "PBEsol stresses of the perfect crystal, for its lattice, in the DFT code (1 atoms): 4 s on 16 vCPUs (AMD EPYC).", "PBEsol single point, with a search for lower electronic states, in the DFT code, 2 runs (108 to 147 atoms): 356 to 836 s each on 16 vCPUs (Intel Xeon).", "PBEsol single point, with a search for lower electronic states, in the DFT code, 3 runs (108 to 147 atoms): 22 to 58 s each on one H200.", "RPBE stresses of the perfect crystal, for its lattice, in the DFT code (1 atoms): 5 s on 16 vCPUs (AMD EPYC).", "RPBE single point, with a search for lower electronic states, in the DFT code, 2 runs (108 to 147 atoms): 373 to 2,423 s each on 16 vCPUs (Intel Xeon).", "RPBE single point, with a search for lower electronic states, in the DFT code, 3 runs (108 to 148 atoms): 30 to 112 s each on one H100.", "RPBE single point, with a search for lower electronic states, in the DFT code, 2 runs (147 atoms): 35 to 98 s each on one H200.", "r²SCAN relaxation, in which at least one calculation stopped for want of memory: 234 s on 8 vCPUs (AMD EPYC).", "r²SCAN relaxation (147 atoms): 21 s on one H200.", "r²SCAN relaxation, 4 runs (147 to 148 atoms): 493 to 1,391 s each on 16 vCPUs (AMD EPYC, Intel Xeon).", "r²SCAN single point, with a search for lower electronic states, in the DFT code, 3 runs (147 to 148 atoms): 184 to 289 s each on one H100.", "r²SCAN single point, with a search for lower electronic states, in the DFT code, in which at least one calculation stopped for want of memory, 2 runs (148 atoms): 5,856 to 6,316 s each on 16 vCPUs (Intel Xeon).", "PBEsol single point, with a search for lower electronic states, in the DFT code, 2 runs (147 to 148 atoms): 48 to 57 s each on one H100."]}